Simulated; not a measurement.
{"series": "Metals at charge +6 in amorphous TiO₂", "what_changes": "the metal", "about": "These values are gathered from the members' own records, and the series may have further members that aren't given here. A pair of members is compared in the methods that have both. The methods disagree on it if two put it in opposite orders, each by more than any stated margin, and it's otherwise too close to tell if one is within that margin. Signs are counted likewise. A percentage is null where the mean size is within the margin. Agreement between methods doesn't show that they're right.", "quantities": [{"quantity": "the barrier to moving 10 Å from the lowest site, in eV", "methods_and_checks": ["Plane-wave PAW DFT, at Γ, as means over one to four periodic amorphous cells. The cells were quenched by a learned potential, or built by bond switching with an assumed chemistry and annealed by one, and then relaxed by DFT. r²SCAN found the structures. The other methods are single points at its lowest sites and its one or two highest tops, and may themselves prefer others. DD-PBE0 is PBE0 with 1/ε∞ of exact exchange. The guest is one added atom, and a charge is the whole cell's. The barriers missed their check, as singly charged ions' barriers in SiO₂ and As₂Se₃ were about a quarter too low, and most other films and charges are unchecked. Cells scatter by about 20%, and barriers over 2.8 eV are usually too high, as lower chains are missed."], "members": [{"member": "Mo", "note": "r²SCAN's cells give 4.75, 3.64 and 4.27. Some have doubts on their state or path.", "r²SCAN": 4.22, "r²SCAN+rVV10": 4.2, "PBEsol": 3.76, "HSE06": 4.33, "DD-PBE0": 4.25}, {"member": "W", "note": "r²SCAN's cells give 5.26, 4.19 and 4.12. Some have doubts on their state or path.", "r²SCAN": 4.53, "r²SCAN+rVV10": 4.51, "PBEsol": 4.02, "HSE06": 4.75, "DD-PBE0": 4.6}, {"member": "Re", "note": "r²SCAN's cells give 5.06, 5.13 and 7.61. Some have doubts on their state or path.", "r²SCAN": 5.94, "r²SCAN+rVV10": 5.9, "PBEsol": 5.56, "HSE06": 6.31, "DD-PBE0": 6.11}], "agreement": {"margin": 0.15, "all methods": {"on_each_member's_sign": {"agree": 3, "disagree": 0}, "on_each_pair's_order": {"agree": 3, "disagree": 0}}, "r²SCAN+rVV10 against r²SCAN": {"on_each_member's_sign": {"agree": 3, "disagree": 0}, "on_each_pair's_order": {"agree": 3, "disagree": 0}, "mean_difference": -0.0267, "mean_absolute_difference_as_percent_of_the_mean_size": 0.5, "mean_absolute_difference_in_changes_between_members_as_percent_of_their_mean_size": 1.2}, "PBEsol against r²SCAN": {"on_each_member's_sign": {"agree": 3, "disagree": 0}, "on_each_pair's_order": {"agree": 3, "disagree": 0}, "mean_difference": -0.45, "mean_absolute_difference_as_percent_of_the_mean_size": 9.2, "mean_absolute_difference_in_changes_between_members_as_percent_of_their_mean_size": 7.6}, "HSE06 against r²SCAN": {"on_each_member's_sign": {"agree": 3, "disagree": 0}, "on_each_pair's_order": {"agree": 3, "disagree": 0}, "mean_difference": 0.233, "mean_absolute_difference_as_percent_of_the_mean_size": 4.8, "mean_absolute_difference_in_changes_between_members_as_percent_of_their_mean_size": 15.1}, "DD-PBE0 against r²SCAN": {"on_each_member's_sign": {"agree": 3, "disagree": 0}, "on_each_pair's_order": {"agree": 3, "disagree": 0}, "mean_difference": 0.09, "mean_absolute_difference_as_percent_of_the_mean_size": 1.8, "mean_absolute_difference_in_changes_between_members_as_percent_of_their_mean_size": 8.1}}}]}